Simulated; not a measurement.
{"formula": "NaLi4F6", "space_group": "Cmcm", "property": "plasma frequency and Fermi velocity", "method": {"name": "r²SCAN", "program": "The DFT code and BoltzTraP2 26.3.1", "known_error": "In our tests on 28 metals, its plasma frequencies missed the measured ones by 13% in the median and were mostly too high, most of all in the magnets Fe and FeSn, at 1.7 and 2.6 times the measured."}, "notes": ["BoltzTraP2 interpolated the bands from 486 irreducible k-points. The sums over the Fermi surface are at 300 K, without spin–orbit coupling. The plasma frequency is Drude's, unscreened. All electrons are taken to have one mean free path λ, which isn't calculated. Correlations that make electrons heavier are left out.", "These are the figures of the magnetic order that is given, and can change much with that order.", "The remaining notes are on the crystal's structure and ground state.", "r²SCAN can give a metal moments that are too large, or that the real one lacks, and can choose the wrong order."], "caution": "The crystal's structure or ground state is in some doubt; see the notes after the results.", "structure": {"cell": {"a": 2.859, "b": 9.727, "c": 14.472}, "sites": [["Na", "4c", 0, 0.1436, 0.25], ["Li", "8f", 0, 0.103, 0.6283], ["Li", "8f", 0, 0.3604, 0.5429], ["F", "4a", 0, 0, 0], ["F", "4c", 0, 0.8208, 0.25], ["F", "8f", 0, 0.2699, 0.0798], ["F", "8f", 0, 0.4699, 0.6547]], "relaxed_in": "r²SCAN", "starting_structure": "a calculated one from the Alexandria database"}, "values": {"plasma_frequency_eV": 0.98, "rms_fermi_velocity_1e5_m_per_s": 0.8, "resistivity_times_mean_free_path_1e-16_ohm_m2": 48.5, "lowest_plasma_frequency_eV": 0.32, "highest_plasma_frequency_eV": 1.22, "resistivity_times_mean_free_path_along_best_axis_1e-16_ohm_m2": 32.7, "resistivity_times_mean_free_path_along_worst_axis_1e-16_ohm_m2": 274, "spin_polarisation_of_current_percent": -100}, "ground_state": {"method": "r²SCAN", "program": "dft", "energy_above_hull_meV_per_atom": 72, "magnetic_order": "ferromagnetic", "kind_of_order_is_decided_in_this_method": false}, "notes_on_the_results": {"notes": ["The plasma frequency is 1.22 eV along c, 1.13 along a and 0.32 along b, with a root mean square of 0.98.", "The resistivity times λ is 32.7 × 10⁻¹⁶ Ω m² along a, 36.3 along c and 274 along b, with a harmonic mean of 48.5.", "The mean plasma frequency is 0.00 eV for the majority spin and 0.98 eV for the minority spin, which add in squares. In these sums the two spins have 0.00 and 0.52 states per eV and atom. With one relaxation time, the current's spin polarisation is 100%, in favour of the minority spin.", "The remaining notes are on the crystal's structure and ground state.", "The magnetic order is undecided, since the lowest states are too close to rank with confidence.", "The ground state's Fermi level lies about 0.3 eV below a gap of about 9.3 eV, with 2 holes between them for every 22 atoms. The crystal's carriers and moments are those of holes in its anions' p bands. A functional without exact exchange spreads such holes too far, and so can a hybrid on the same symmetric structure. A real crystal would probably trap them, on single anions or in bonds between two, and not be a magnetic metal."]}, "run_times": {"this_property": ["r²SCAN single point with band energies, 5 runs (22 atoms, 480 k-points, spin-polarised): from 28 s (bands at 320 k-points) to 82 s (bands at 96 k-points) on 16 vCPUs, summing to 4.9 min.", "BoltzTraP2, band interpolation and Boltzmann transport, 3 runs (22 atoms, 24 bands): from 8 s (96 irreducible k-points) to 9 s (486 irreducible k-points) on 4 vCPUs (AMD EPYC), summing to 26 s.", "Together these used 80 vCPU-minutes."]}}